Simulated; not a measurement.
{"formula": "Ba2Sr2Ca", "space_group": "Immm", "property": "orbital make-up of the electronic states", "method": {"name": "r²SCAN, with Löwdin's projections of the states", "program": "our DFT code", "known_error": "In our tests on 61 crystals, our DFT code and VASP agreed within 0.05 eV on a centre and 1 point on a share nine times in ten, but another choice of orbitals often changes a share by 10 to 60% of itself, and typically moves a centre by 0.1 eV, or by 0.3 for an early metal's d and 0.7 for a metal's p."}, "notes": ["Our DFT code projects the states on free atoms' orbitals, made orthogonal by Löwdin's method, and our own script averages over energy, so counts and shares are approximate.", "Densities of states are of both spins, and are converged to about 5%, except beside narrow peaks and in dips. Those at the Fermi level are averaged over about 0.1 eV, so beside a steep edge they take in its tail.", "The rest of the states lies in shells that aren't named, such as most elements' outer s, or in no orbital, as between the atoms. Most metals' empty p shells aren't projected on, so their neighbours' counts and shares take in part of that weight.", "The empty d shells of Ba, Sr and Ca are projected on for the shares, and not for the counts.", "The d shells of Ba, Sr and Ca are wide enough to take in part of the neighbours' states, so their weight at the Fermi level can be too high."], "caution": "The crystal's structure or ground state is in some doubt; see the notes after the results.", "values": {"states_at_the_fermi_level_per_eV_per_atom": 0.48, "mean_states_per_eV_per_atom_in_ranges_from_the_fermi_level": {"−1.5 to 0 eV": 0.97, "−0.3 to 0 eV": 0.95, "0 to 0.3 eV": 0.83, "0 to 1.5 eV": 1.57}, "shares_at_the_fermi_level_percent": {"Ba 5d": 41, "Sr 4d": 30, "Ca 3d": 10, "the rest": 18}, "states_at_the_fermi_level_per_eV_per_atom_of_its_element": {"Ba 5d": 0.49, "Sr 4d": 0.36, "Ca 3d": 0.25}, "filled_shells": null}, "structure": {"cell": {"a": 4.125, "b": 6.832, "c": 20.157}, "sites": [["Ba", "4i", 0, 0, 0.2037], ["Sr", "4j", 0.5, 0, 0.4045], ["Ca", "2b", 0, 0.5, 0.5]], "relaxed_in": "r²SCAN", "starting_structure": "a calculated one from the Alexandria database"}, "ground_state": {"method": "r²SCAN", "program": "our DFT code", "energy_above_hull_meV_per_atom": 49, "magnetic_order": "ferrimagnetic", "kind_of_order_is_decided_in_this_method": false}, "notes_on_the_results": {"notes": ["Within 1.5 eV of the Fermi level the density of states, per eV and atom and averaged over about 0.1 eV, is highest (2.03) at +1.35 eV. Within 1.5 eV of the Fermi level it is lowest (0.48) at the Fermi level.", "A run for this analysis departs from the ground state's: the energy differs by over 25 meV per atom. So one of the two isn't converged, or they are in different states. For that reason its figures, which follow, don't count as the crystal's values. Filled states per atom, of the shells that this analysis covers, with their centre, and in brackets their mean energies around the 10% and the 90% mark: Ba 5p, 6.0 electrons at −14.55 eV (−14.78 to −14.41). Energies are from the Fermi level, and states are counted down to −17 eV. A shell may have gaps between its marks, and a little weight in a distant band can pull either one far out.", "The remaining notes are on the crystal's structure and ground state.", "DFT often gives a metal weak moments that the real one lacks, so this one's may not be real."]}, "run_times": {"this_property": ["Our DFT code, r²SCAN single point with density of states, 8 runs (5 atoms, 16×16×16 k-mesh for the density of states, spin-polarised): from 3.7 min (9×9×9 k-mesh) to 16 min (13×13×13 k-mesh) on 16 vCPUs, summing to 81 min.", "Of these, the runs added for the analysis of the Fermi level (methods run: r²SCAN) used 13 vCPU-hours.", "Of these, the runs added for the analysis of the shells (methods run: r²SCAN) used 8.7 vCPU-hours.", "A calculation may also rest on runs that weren't added for it."]}}